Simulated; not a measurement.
{"formula": "Nd7VO4Se8", "space_group": "Pbam", "property": "magnetic ground state among collinear orders", "method": {"name": "r²SCAN", "program": "our DFT code", "known_error": "On insulators without a U in our tests, it told rightly whether a magnet has a net moment or is an antiferromagnet in 124 of 135, missed measured ordered moments by 0.4 μB on average, and gave an order to 9 of 22 that really have none. Its competing phases and elements may have used any of our builds. Put on one zero, their energies agreed within 0.13 meV per atom in nine of ten, but about one magnetic run in fifty ended in another state."}, "notes": ["The moments are spins alone, and a site's is that within a sphere whose radius is about 0.4 of its atom's shortest bond.", "Nd is calculated as trivalent, with its 4f electrons held in the core, so their moment and levels are left out. Its PAW file is pslibrary's, regenerated with an added f projector that was set by agreement with VASP."], "caution": "Some of these results are doubtful; see the notes after them.", "values": {"magnetic_order_without_4f_moments": "ferromagnetic", "kind_of_order_is_decided_in_this_method": false, "net_moment_without_4f_moments_μB_per_formula_unit": 2.0, "magnetisation_without_4f_moments_T": 0.051, "site_moments_without_4f_moments_μB": {"V": 1.48}, "list_of_orders": [{"order": "parallel spins", "energy_meV_per_magnetic_atom": 0}, {"order": "spins opposed in none of the V–V pairs at 4.03 Å and half at 10.68 Å", "energy_meV_per_magnetic_atom": 0.0}, {"order": "spins opposed in none of the V–V pairs at 4.03 Å and all at 10.68 Å", "energy_meV_per_magnetic_atom": 0.0}, {"order": "spins opposed in half of the V–V pairs at 4.03 Å and none at 10.68 Å", "energy_meV_per_magnetic_atom": 1.5}, {"order": "spins opposed in all of the V–V pairs at 4.03 Å and half at 10.68 Å", "energy_meV_per_magnetic_atom": 7.2}]}, "structure": {"cell": {"a": 14.449, "b": 15.727, "c": 4.035}, "sites": [["Nd", "2a", 0, 0, 0], ["Nd", "4g", 0.2098, 0.3822, 0], ["Nd", "4h", 0.0066, 0.3117, 0.5], ["Nd", "4h", 0.2194, 0.1635, 0.5], ["V", "2c", 0, 0.5, 0], ["O", "4g", 0.0446, 0.3836, 0], ["O", "4h", 0.1722, 0.3121, 0.5], ["Se", "4g", 0.0696, 0.1731, 0], ["Se", "4g", 0.1566, 0.7351, 0], ["Se", "4h", 0.1176, 0.531, 0.5], ["Se", "4h", 0.1455, 0.9719, 0.5]], "relaxed_in": "r²SCAN", "starting_structure": "a measured one from the Crystallography Open Database"}, "ground_state": {"method": "r²SCAN", "program": "our DFT code", "energy_above_hull_meV_per_atom": 0}, "notes_on_the_results": {"notes": ["By their coarse meshes of k-points, the list's energies can be several meV off.", "The magnetic order is undecided, since the lowest states are too close to rank with confidence. One of them has opposed spins and no net moment, and the values are for another.", "This is the lowest state found from eight collinear starts. The list's distances and energies, per V, are from rougher runs with fewer k-points, on the structure relaxed from parallel spins. In the rougher runs, an opposed order at +1.5 meV per V has a gap in r²SCAN that is 0.08 eV wider than parallel spins'. The list leaves out further states, from +7.3 up.", "Without a U, the gap in r²SCAN of a compound with moments on an open d shell can be several times too narrow."]}}